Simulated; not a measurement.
{"material": "amorphous SiO₂/largely crystalline HfO₂ with an oxide layer of Tm, at 10.9×10¹⁴ cations/cm²", "family": "thinner and thicker dipole layers between amorphous silica and largely crystalline hafnia", "design": {"dopant": "Tm", "codopant": null, "share": 50, "cations": 12}, "added_cations_1e14_per_cm2": {"Tm": 10.88}, "method": "Learned potentials made this structure. NEP89 quenched the two films, and PET-MAD relaxed them, and then, with every mass set to 25 u, melted the middle of the stack at 5000 K, held it at 3200 K for 4.5 ps, cooled it to 1400 K in 9 ps and then to 100 K, and relaxed it. r²SCAN in our DFT code at 500 eV (PAW, Γ point, dipole correction) then relaxed it for up to 12 steps, towards 0.12 eV/Å. Atoms tagged 0 stayed where the potentials put them, and those tagged 2 moved as one body. The undoped stacks' and crystalline oxides' values were calculated beforehand in our DFT code, with the same PAW files. A threshold shift is the vacuum step of a blank, which is the same stack with a layer of HfO₂, less this stack's. The learned potential is poor for open 4f shells, so it melted Lu in place of Tm, and only the DFT relaxation tells the two apart. There Tm is trivalent, with its 4f electrons held in the core, so their levels are left out of the gap. The blank's layer has as many cations as this one. What HSE06 adds to the blank is taken from a blank with eight. No cell was tested for whether bonds still join the silica to the hafnia.", "check_against_measurements": "At this dose the method failed its check. With La, Al and Y, mean shifts from the blank were 0.37 V off, where predicting no shift gives 0.29, though the three came out in the measured order. From the stack with no layer, which wasn't the check's zero, they were 0.20 V off. The measured values were interpolated or scaled from other doses, and the other elements and quantities are unchecked at this one. No measured shift was compared for Tm.", "limits": "There is no silicon channel, gate metal or fixed charge, and the layer was put at the interface by hand. The potentials have no explicit long-range electrostatics. PET-MAD's energies favour large dipoles more than r²SCAN's do, so it probably exaggerates differences between layers. The slab's free faces can set its gap. The melt's height is fixed by an assumed volume for each oxide, which the added thickness mostly repeats.", "note": "This is one small glass. Its step scatters from glass to glass by 0.6 to 1.2 V, depending on the layer, so only the mean of many is a prediction. A state's shares are as our DFT code divides it among the atoms, and another division would give other shares.", "caution": "Some of these results are doubtful; see the notes after them.", "zero_of_the_shifts": "The blank only adds HfO₂ to HfO₂, which should shift nothing, yet its vacuum step lies 0.41 ± 0.05 V from that of the stack with no layer, for an unknown cause. So the zero of these shifts is unsure by about that much, and those from the blank were mostly more negative than the measured ones. This layer's mean shift is negative from the blank and positive from the stack with no layer, so the calculation doesn't show which way it moves a threshold.", "threshold_shift_of_all_cells_V": {"mean": -0.392, "standard_error": 0.08, "cells": 128, "mean_from_the_stack_with_no_layer": 0.018}, "r2SCAN": {"vacuum_step_hafnia_less_silica_eV": -2.11, "slab_gap_eV": 4.156, "highest_filled_state_shares": {"O": 0.95, "Si": 0.03, "Hf": 0.01, "Tm": 0.02}, "lowest_empty_state_shares": {"O": 0.39, "Si": 0.0, "Hf": 0.61, "Tm": 0.0}, "threshold_shift_V": 0.306, "largest_force_left_eV_per_angstrom": 0.053, "dopants": {"Tm": {"effective_coordination_number": 5.69, "oxygen_bond_angstrom": 2.24, "share_of_its_oxygens_on_Si": 0.6, "share_of_its_oxygens_on_Hf": 0.44}}, "Si_O_Si_bridges": 35, "oxygens_on_one_Si": 26, "O_O_bonds": 0}, "structure_from_the_learned_potentials": {"cell_angstrom": [10.5, 10.5, 30.0], "elements": "O O Si O O O O O O Si Si O Si Si Si O O O Si O O O Si O O O Si Si O O Si O O O Si O Si O O Si O O O O O Si O Si O Si Si O O Si Si Si O O O O O Si O O O O Si Si O O O O Hf Hf O Hf O O Hf O Hf O O Hf Hf O Hf O Hf O O O O O O Hf O O O O O Hf O Hf O O Hf Hf O O Hf O O O O O O O O O Hf O O O O Hf O O Hf Hf Hf O O Hf O Hf Hf O O O O O Hf O Tm O O O O O O O O Tm O O O Tm Tm O O Tm Tm Tm O Tm O Tm Tm O O O Tm Tm", "tags": "100001000111110101000100000111101001000111011101100111001001000100101010111212121111222121222211111122111121212122212122121122121111222222221122111111111111111111111111111111", "positions_angstrom": [[4.982, 4.349, 10.105], [2.27, 1.735, 8.387], [4.449, 5.534, 6.19], [8.019, 7.15, 5.197], [8.524, 3.012, 6.421], [1.137, 5.006, 13.091], [5.318, 6.712, 5.449], [0.569, 9.319, 8.637], [6.514, 10.289, 7.687], [2.922, 0.773, 9.592], [10.385, 9.445, 14.183], [6.802, 7.855, 12.054], [4.068, 4.415, 11.453], [7.246, 6.61, 15.69], [6.81, 8.898, 8.505], [3.144, 3.149, 11.818], [5.598, 1.404, 5.824], [8.333, 9.045, 9.164], [6.651, 0.181, 6.089], [6.735, 7.722, 7.395], [9.37, 0.597, 7.841], [9.192, 10.303, 15.009], [8.494, 4.187, 7.534], [1.124, 5.967, 8.313], [9.398, 8.479, 6.888], [2.342, 7.92, 7.166], [1.857, 1.486, 6.799], [0.012, 4.223, 12.183], [8.277, 2.444, 14.421], [0.81, 7.244, 11.836], [7.053, 1.874, 15.351], [7.057, 4.287, 8.234], [5.796, 8.665, 9.71], [2.818, 5.676, 6.096], [5.484, 4.293, 8.579], [5.141, 4.755, 12.619], [4.62, 2.615, 6.322], [8.17, 0.663, 5.652], [8.886, 5.684, 7.118], [5.682, 8.811, 11.3], [9.361, 8.646, 13.192], [5.146, 8.545, 14.423], [1.88, 10.378, 6.568], [4.368, 1.062, 10.349], [0.543, 4.338, 10.618], [10.44, 5.034, 9.241], [4.791, 5.529, 7.785], [1.927, 6.315, 12.495], [6.035, 2.331, 12.182], [1.972, 9.331, 7.801], [1.638, 6.504, 6.846], [9.397, 6.147, 9.751], [8.473, 5.758, 16.168], [5.158, 5.234, 17.385], [9.27, 1.555, 6.517], [6.573, 7.714, 5.775], [2.802, 7.04, 13.681], [0.367, 1.914, 6.24], [4.869, 4.063, 5.59], [3.866, 0.798, 13.037], [4.868, 2.918, 7.924], [9.285, 6.987, 6.236], [3.149, 9.836, 8.793], [7.539, 8.245, 15.692], [9.59, 3.572, 8.562], [6.321, 9.27, 5.302], [5.07, 1.131, 11.841], [9.541, 9.507, 8.144], [1.88, 0.792, 10.838], [3.066, 2.214, 6.002], [3.139, 5.772, 11.483], [0.346, 6.641, 5.844], [3.083, 6.967, 19.225], [10.329, 1.577, 19.353], [10.379, 0.423, 21.067], [3.251, 0.661, 23.266], [6.774, 0.452, 21.09], [8.501, 9.752, 22.787], [4.908, 4.414, 20.651], [6.749, 7.348, 24.8], [1.928, 1.748, 12.562], [3.379, 8.386, 20.627], [1.389, 8.22, 19.001], [8.67, 4.322, 20.648], [10.25, 5.908, 23.277], [3.247, 4.534, 24.751], [8.504, 3.244, 24.373], [1.682, 0.321, 19.12], [5.002, 8.495, 24.371], [6.785, 5.074, 21.074], [1.502, 7.024, 22.985], [4.999, 1.779, 22.98], [5.001, 7.027, 22.982], [3.248, 9.785, 24.734], [10.065, 8.362, 20.753], [5.077, 9.584, 20.705], [10.358, 3.081, 20.86], [10.463, 0.538, 17.165], [3.218, 0.397, 21.17], [8.925, 5.413, 18.989], [10.249, 7.347, 24.8], [3.251, 5.908, 23.277], [3.214, 5.705, 21.079], [10.238, 6.945, 19.305], [8.479, 2.769, 19.273], [6.332, 0.446, 15.017], [6.75, 5.911, 23.274], [8.688, 9.768, 17.089], [10.254, 2.094, 24.794], [8.722, 0.159, 19.087], [8.501, 8.498, 24.372], [1.499, 2.896, 18.948], [8.506, 4.503, 22.794], [1.505, 1.778, 22.975], [1.496, 9.75, 22.787], [9.377, 8.168, 17.97], [6.753, 9.79, 24.743], [3.167, 3.18, 20.86], [5.006, 9.751, 22.788], [10.255, 4.536, 24.751], [1.492, 4.278, 20.629], [3.251, 2.091, 24.8], [5.86, 6.606, 16.679], [6.746, 6.04, 14.247], [4.996, 4.5, 22.794], [5.0, 3.244, 24.375], [0.916, 8.778, 15.257], [6.751, 4.537, 24.745], [3.384, 1.707, 19.413], [8.349, 9.5, 20.72], [1.524, 9.539, 20.672], [6.716, 8.428, 20.478], [8.499, 7.027, 22.983], [10.253, 0.659, 23.267], [6.751, 2.097, 24.796], [1.501, 8.494, 24.371], [6.751, 0.662, 23.268], [3.253, 7.344, 24.803], [10.25, 9.788, 24.742], [8.502, 1.778, 22.98], [4.238, 8.457, 11.889], [3.434, 10.106, 15.792], [1.503, 3.243, 24.373], [1.501, 4.499, 22.792], [2.034, 3.599, 16.905], [6.096, 10.293, 11.903], [3.598, 8.105, 17.679], [3.723, 4.895, 16.732], [0.936, 0.053, 13.497], [4.727, 5.68, 18.965], [10.273, 5.667, 21.129], [5.26, 2.728, 19.656], [6.781, 9.943, 17.614], [7.25, 9.342, 13.836], [2.062, 2.315, 14.854], [1.453, 5.661, 19.016], [0.129, 2.689, 12.739], [4.95, 6.783, 13.197], [10.308, 1.864, 15.166], [6.326, 4.169, 17.518], [10.415, 3.392, 16.57], [9.228, 7.013, 11.629], [6.739, 1.355, 18.811], [5.248, 8.903, 16.559], [7.718, 1.829, 16.838], [8.465, 4.053, 17.328], [3.467, 2.042, 17.363], [4.059, 1.636, 15.322], [3.067, 9.189, 13.819], [5.855, 2.935, 15.033], [9.029, 4.901, 12.388], [4.775, 0.184, 19.087], [6.994, 3.915, 13.294], [1.781, 9.543, 17.164]]}, "structure_after_r2SCAN": {"cell_angstrom": [10.5, 10.5, 30.0], "elements": "O O Si O O O O O O Si Si O Si Si Si O O O Si O O O Si O O O Si Si O O Si O O O Si O Si O O Si O O O O O Si O Si O Si Si O O Si Si Si O O O O O Si O O O O Si Si O O O O Hf Hf O Hf O O Hf O Hf O O Hf Hf O Hf O Hf O O O O O O Hf O O O O O Hf O Hf O O Hf Hf O O Hf O O O O O O O O O Hf O O O O Hf O O Hf Hf Hf O O Hf O Hf Hf O O O O O Hf O Tm O O O O O O O O Tm O O O Tm Tm O O Tm Tm Tm O Tm O Tm Tm O O O Tm Tm", "tags": "100001000111110101000100000111101001000111011101100111001001000100101010111212121111222121222211111122111121212122212122121122121111222222221122111111111111111111111111111111", "positions_angstrom": [[5.082, 4.411, 10.114], [2.27, 1.735, 8.387], [4.449, 5.534, 6.19], [8.019, 7.15, 5.197], [8.524, 3.012, 6.421], [1.26, 5.032, 13.035], [5.318, 6.712, 5.449], [0.569, 9.319, 8.637], [6.514, 10.289, 7.687], [2.964, 0.779, 9.549], [10.509, 9.499, 13.985], [6.853, 7.884, 11.929], [4.136, 4.468, 11.424], [7.511, 6.668, 15.433], [6.81, 8.898, 8.505], [3.197, 3.202, 11.669], [5.598, 1.404, 5.824], [8.329, 9.041, 9.168], [6.651, 0.181, 6.089], [6.735, 7.722, 7.395], [9.37, 0.597, 7.841], [9.337, 10.394, 14.786], [8.494, 4.187, 7.534], [1.124, 5.967, 8.313], [9.398, 8.479, 6.888], [2.342, 7.92, 7.166], [1.857, 1.486, 6.799], [0.137, 4.253, 12.122], [8.451, 2.472, 14.15], [0.879, 7.244, 11.771], [7.265, 1.922, 15.126], [7.057, 4.287, 8.234], [5.732, 8.637, 9.631], [2.818, 5.676, 6.096], [5.484, 4.293, 8.579], [5.171, 4.732, 12.638], [4.62, 2.615, 6.322], [8.17, 0.663, 5.652], [8.886, 5.684, 7.118], [5.714, 8.826, 11.209], [9.471, 8.758, 12.972], [5.326, 8.612, 14.256], [1.88, 10.378, 6.568], [4.442, 1.106, 10.212], [0.631, 4.345, 10.555], [10.465, 5.018, 9.205], [4.791, 5.529, 7.785], [2.019, 6.362, 12.445], [6.173, 2.368, 11.964], [1.972, 9.331, 7.801], [1.638, 6.504, 6.846], [9.412, 6.119, 9.708], [8.754, 5.82, 15.88], [5.43, 5.275, 17.066], [9.27, 1.555, 6.517], [6.573, 7.714, 5.775], [2.892, 7.1, 13.62], [0.367, 1.914, 6.24], [4.869, 4.063, 5.59], [4.028, 0.863, 12.878], [4.868, 2.918, 7.924], [9.285, 6.987, 6.236], [3.149, 9.836, 8.793], [7.796, 8.298, 15.435], [9.59, 3.572, 8.562], [6.321, 9.27, 5.302], [5.192, 1.174, 11.664], [9.541, 9.507, 8.144], [1.962, 0.767, 10.812], [3.066, 2.214, 6.002], [3.243, 5.841, 11.439], [0.346, 6.641, 5.844], [3.368, 6.971, 18.924], [10.626, 1.6, 19.033], [10.71, 0.437, 20.748], [3.573, 0.657, 22.941], [7.081, 0.452, 20.771], [8.822, 9.749, 22.462], [5.221, 4.435, 20.328], [7.071, 7.344, 24.475], [2.063, 1.81, 12.472], [3.706, 8.401, 20.31], [1.674, 8.221, 18.748], [8.972, 4.334, 20.337], [10.572, 5.905, 22.952], [3.568, 4.531, 24.426], [8.826, 3.24, 24.048], [2.004, 0.327, 18.806], [5.324, 8.492, 24.046], [7.093, 5.108, 20.768], [1.824, 7.021, 22.66], [5.321, 1.776, 22.655], [5.323, 7.023, 22.657], [3.57, 9.781, 24.409], [10.357, 8.357, 20.485], [5.386, 9.595, 20.379], [10.661, 3.097, 20.553], [10.727, 0.566, 16.915], [3.539, 0.41, 20.856], [9.218, 5.436, 18.698], [10.571, 7.343, 24.475], [3.573, 5.904, 22.952], [3.516, 5.72, 20.768], [10.537, 6.95, 19.031], [8.759, 2.794, 18.995], [6.484, 0.506, 14.853], [7.072, 5.907, 22.949], [8.96, 9.767, 16.828], [10.576, 2.09, 24.469], [9.03, 0.192, 18.808], [8.823, 8.495, 24.047], [1.797, 2.903, 18.661], [8.828, 4.499, 22.469], [1.827, 1.775, 22.65], [1.818, 9.746, 22.462], [9.65, 8.194, 17.754], [7.075, 9.787, 24.418], [3.476, 3.206, 20.547], [5.328, 9.748, 22.463], [10.577, 4.533, 24.426], [1.795, 4.282, 20.307], [3.573, 2.087, 24.475], [6.139, 6.671, 16.432], [6.969, 6.093, 14.008], [5.318, 4.497, 22.47], [5.322, 3.24, 24.05], [0.971, 8.782, 15.084], [7.073, 4.534, 24.42], [3.692, 1.739, 19.098], [8.658, 9.49, 20.395], [1.845, 9.562, 20.366], [7.016, 8.439, 20.145], [8.821, 7.024, 22.658], [10.574, 0.656, 22.942], [7.072, 2.093, 24.471], [1.823, 8.49, 24.047], [7.072, 0.658, 22.944], [3.575, 7.341, 24.478], [10.572, 9.785, 24.417], [8.824, 1.775, 22.656], [4.282, 8.497, 11.823], [3.604, 10.163, 15.596], [1.825, 3.239, 24.048], [1.823, 4.495, 22.467], [2.285, 3.693, 16.627], [6.184, 10.317, 11.737], [3.84, 8.109, 17.39], [4.014, 4.973, 16.366], [1.102, 0.091, 13.38], [4.988, 5.678, 18.647], [10.597, 5.675, 20.817], [5.578, 2.734, 19.393], [7.093, 9.961, 17.393], [7.388, 9.43, 13.617], [2.269, 2.361, 14.656], [1.755, 5.651, 18.672], [0.256, 2.721, 12.674], [5.058, 6.8, 13.136], [10.482, 1.898, 14.949], [6.593, 4.211, 17.225], [10.66, 3.417, 16.359], [9.274, 7.034, 11.551], [7.052, 1.366, 18.552], [5.482, 8.992, 16.356], [8.0, 1.878, 16.576], [8.724, 4.106, 17.044], [3.769, 2.164, 17.102], [4.299, 1.677, 15.079], [3.195, 9.25, 13.638], [6.074, 2.989, 14.828], [9.155, 4.916, 12.314], [5.061, 0.189, 18.752], [7.144, 3.951, 13.076], [1.984, 9.54, 16.912]]}, "notes_on_the_results": {"known_limit": "Where our DFT code holds a lanthanide's 4f shell in the core, it uses pslibrary's PAW files with an added f projector. That projector was set by agreement with VASP, so a repeat in VASP isn't wholly independent. "}, "run_times": ["melt and quench of 2 cells with the learned potential PET-MAD, 64 runs (174 atoms): 3,238 to 5,021 s each on 4 vCPUs (AMD EPYC).", "r²SCAN relaxation in our DFT code, 128 runs (174 atoms): 156 to 1,093 s each on 16 vCPUs (AMD EPYC, Intel Xeon).", "HSE06 single point in our DFT code, 4 runs (174 atoms): 609 to 1,750 s each on 16 vCPUs (AMD EPYC, Intel Xeon)."]}